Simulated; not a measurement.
{"formula": "C10H12IN3O", "space_group": "P-1", "property": "effective masses", "method": {"name": "r²SCAN+rVV10 without spin–orbit coupling or phonons, as the bare bands' conductivity masses, averaged over each edge's carriers at 300 K", "program": "The DFT code and BoltzTraP2 26.3.1"}, "notes": ["A carrier's mass is the harmonic mean over directions.", "The distance to the next band is the least at one k-point, among the states within 0.1 eV of the edge.", "A density-of-states mass gives the effective density of states at 300 K, and can lie under the conductivity mass where a band isn't parabolic.", "Spin–orbit coupling on its heavy atoms can change the masses markedly.", "Values are capped at 50 mₑ. A heavier mass is only rough, and the interpolation's noise can make it far too light.", "Coordinates of k are in the reciprocal axes of the conventional cell.", "The remaining notes are on the crystal's structure and ground state.", "In a crystal of molecules, the gap in r²SCAN+rVV10 was typically 35 to 45% narrower than by G₀W₀ in our tests.", "With spin–orbit coupling a gap in r²SCAN+rVV10 is usually too narrow, so it needn't be nearer the real one than the gap without."], "structure": {"cell": {"a": 7.206, "b": 8.804, "c": 9.414, "alpha": 104.17, "beta": 106.82, "gamma": 92.13}, "sites": [["C", "2i", 0.101, 0.331, 0.2933], ["C", "2i", 0.1201, 0.215, 0.1692], ["C", "2i", 0.1337, 0.2995, 0.4346], ["C", "2i", 0.1714, 0.0712, 0.1929], ["C", "2i", 0.1827, 0.1494, 0.4462], ["C", "2i", 0.271, 0.9837, 0.6263], ["C", "2i", 0.3031, 0.9738, 0.7782], ["C", "2i", 0.3616, 0.8384, 0.8157], ["C", "2i", 0.3599, 0.725, 0.5582], ["C", "2i", 0.3906, 0.7106, 0.7042], ["H", "2i", -0.0069, 0.3365, 0.8272], ["H", "2i", 0.0601, 0.4446, 0.278], ["H", "2i", 0.0965, 0.2375, 0.0577], ["H", "2i", 0.1214, 0.3856, 0.5349], ["H", "2i", 0.1902, 0.9763, 0.1015], ["H", "2i", 0.1896, 0.2025, 0.674], ["H", "2i", 0.2074, 0.4158, 0.8948], ["H", "2i", 0.2772, 0.8725, 0.4117], ["H", "2i", 0.2793, 0.0746, 0.8608], ["H", "2i", 0.384, 0.8276, 0.9317], ["H", "2i", 0.379, 0.6357, 0.4631], ["H", "2i", 0.4388, 0.6039, 0.7337], ["O", "2i", 0.1198, 0.3348, 0.8085], ["N", "2i", 0.2019, 0.0376, 0.3284], ["N", "2i", 0.2106, 0.1149, 0.5862], ["N", "2i", 0.301, 0.8589, 0.522], ["I", "2i", 0.3405, 0.6443, 0.142]], "relaxed_in": "r²SCAN+rVV10", "starting_structure": "a measured one from the Crystallography Open Database"}, "values": {"electron_mass_mₑ": 11, "electron_masses_by_direction_mₑ": {"at 5° from b": 6.2, "at 7° from a": 12, "at 5° from the normal to the ab plane": 22}, "electron_density_of_states_mass_mₑ": 8.9, "effective_density_of_conduction_states_at_300_K_per_cm3": 6.6e+20, "conduction_bottom_at": "zone-boundary point k = (0, 0.5, −0.5)", "distance_to_the_next_conduction_band_eV": 0.01, "hole_mass_mₑ": 16, "hole_masses_by_direction_mₑ": {"at 3° from a": 5.8, "at 14° from b": "over 50", "at 13° from the normal to the ab plane": "over 50"}, "hole_density_of_states_mass_mₑ": 9.6, "effective_density_of_valence_states_at_300_K_per_cm3": 7.4e+20, "valence_top_at": "Γ", "distance_to_the_next_valence_band_eV": 0.05}, "ground_state": {"method": "r²SCAN+rVV10", "program": "dft", "energy_above_hull_meV_per_atom": 166, "magnetic_order": "none"}, "notes_on_the_results": {"notes": ["Holes, whose edge lies at Γ: 5.82 mₑ at 3° from a, 82 at 14° from b and 110 at 13° from the normal to the ab plane, with a harmonic mean of 15.5. Their density-of-states mass, with all bands and valleys, is 9.57 mₑ. At the edge's own wavevector, the next band lies 0.10 eV lower. Among the states within 0.1 eV of the edge, that vertical distance falls to about 0.05 eV."], "on_the_method": {"known_error": "We have no test on crystals of molecules or on bands as narrow as its electrons' and holes', whose masses depend strongly on the functional, and whose real carriers often hop as small polarons."}}, "run_times": {"this_property": ["r²SCAN+rVV10 single point with band energies, 6 runs (54 atoms, 16 k-points): from 10 s (bands at 50 k-points) to 76 s (bands at 320 k-points) on 16 vCPUs, summing to 4.5 min.", "BoltzTraP2, band interpolation and Boltzmann transport (54 atoms, 9 bands, 405 irreducible k-points): 6 s on 4 vCPUs (AMD EPYC).", "Together these used 73 vCPU-minutes."]}}